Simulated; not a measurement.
{"formula": "Y6Au2N", "space_group": "P2_1/c", "property": "plasma frequency and Fermi velocity", "method": {"name": "r²SCAN", "program": "The DFT code and BoltzTraP2 26.3.1", "known_error": "In our tests on 28 metals, its plasma frequencies missed the measured ones by 13% in the median and were mostly too high, most of all in the magnets Fe and FeSn, at 1.7 and 2.6 times the measured."}, "notes": ["BoltzTraP2 interpolated the bands from 2610 irreducible k-points. The sums over the Fermi surface are at 300 K, without spin–orbit coupling. The plasma frequency is Drude's, unscreened. All electrons are taken to have one mean free path λ, which isn't calculated. Correlations that make electrons heavier are left out."], "structure": {"cell": {"a": 6.644, "b": 6.914, "c": 11.683, "beta": 124.2}, "sites": [["Y", "4e", 0.1374, 0.0208, 0.2416], ["Y", "4e", 0.2525, 0.7162, 0.0527], ["Y", "4e", 0.3389, 0.2032, 0.0532], ["Au", "4e", 0.2786, 0.0616, 0.7504], ["N", "2a", 0, 0, 0]], "relaxed_in": "r²SCAN", "starting_structure": "a calculated one from the Alexandria database"}, "values": {"plasma_frequency_eV": 1.77, "rms_fermi_velocity_1e5_m_per_s": 2.04, "resistivity_times_mean_free_path_1e-16_ohm_m2": 34.1, "lowest_plasma_frequency_eV": 1.57, "highest_plasma_frequency_eV": 1.98, "resistivity_times_mean_free_path_along_best_axis_1e-16_ohm_m2": 26.2, "resistivity_times_mean_free_path_along_worst_axis_1e-16_ohm_m2": 45.3}, "ground_state": {"method": "r²SCAN", "program": "dft", "energy_above_hull_meV_per_atom": 18, "magnetic_order": "none"}, "notes_on_the_results": {"notes": ["The plasma frequency is 1.98 eV at 7° from a, 1.72 along b and 1.57 at 7° from the normal to the ab plane, with a root mean square of 1.77. On their own k-mesh, these sums have 0.71 states per eV and atom at the Fermi level.", "The resistivity times λ is 26.2 × 10⁻¹⁶ Ω m² at 3° from a, 36.1 along b and 45.3 at 3° from the normal to the ab plane, with a harmonic mean of 34.1."]}, "run_times": {"this_property": ["r²SCAN single point with band energies, 10 runs (18 atoms, 96 k-points): from 50 s (bands at 57 k-points) to 3.3 min (bands at 1,305 k-points) on 16 vCPUs (Intel Xeon), summing to 16 min.", "BoltzTraP2, band interpolation and Boltzmann transport, 5 runs (18 atoms, 9 bands): from 2 s (57 irreducible k-points) to 33 s (2,610 irreducible k-points) on 4 vCPUs (Intel Xeon), summing to 47 s.", "Together these used 4.4 vCPU-hours."]}}